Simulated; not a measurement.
{"formula": "C16H15NO2S", "space_group": "P-1", "property": "orbital make-up of the electronic states", "method": {"name": "r²SCAN+rVV10, with Löwdin's projections of the states", "program": "our DFT code", "known_error": "In our tests on 61 crystals, our DFT code and VASP agreed within 0.05 eV on a centre and 1 point on a share nine times in ten, but another choice of orbitals often changes a share by 10 to 60% of itself, and typically moves a centre by 0.1 eV, or by 0.3 for an early metal's d and 0.7 for a metal's p."}, "notes": ["Our DFT code projects the states on free atoms' orbitals, made orthogonal by Löwdin's method, and our own script averages over energy, so counts and shares are approximate.", "A shell's centre is the mean energy of the middle 80% of its filled states, over all its element's atoms, and its marks are the means around their 10% and 90% points. Its count includes its share of the bonds, so a formally empty shell has one too.", "What a shell has below the lowest energy that is counted, as in the 2s bands of N, O and F, is left out, so its count can be short.", "Energies are from the valence-band top, and states are counted down to −12 eV. A shell may have gaps between its marks, so its centre is a mean and needn't be a level. Weight in a distant band can pull a mark far out, and the centre too.", "The shares of the highest filled and the lowest empty state are means over any states that are degenerate with them. Those within 0.3 eV can differ, since a flatter band nearby can outweigh that state.", "The rest of the states lies in shells that aren't named, such as most elements' outer s, or in no orbital, as between the atoms.", "The remaining notes are on the crystal's structure and ground state.", "In a crystal of molecules, the gap in r²SCAN+rVV10 was typically 35 to 45% narrower than by G₀W₀ in our tests."], "structure": {"cell": {"a": 6.842, "b": 9.229, "c": 10.522, "alpha": 102.41, "beta": 96, "gamma": 91.77}, "sites": [["C", "2i", 0.0053, 0.2683, 0.3485], ["C", "2i", 0.0086, 0.0997, 0.3251], ["C", "2i", 0.1603, 0.6744, 0.5711], ["C", "2i", 0.188, 0.1419, 0.7591], ["C", "2i", 0.1897, 0.977, 0.7369], ["C", "2i", 0.2246, 0.2075, 0.8927], ["C", "2i", 0.2238, 0.3618, 0.9139], ["C", "2i", 0.2509, 0.0875, 0.9629], ["C", "2i", 0.2522, 0.6288, 0.0239], ["C", "2i", 0.2584, 0.4791, 0.0314], ["C", "2i", 0.2891, 0.7411, 0.1356], ["C", "2i", 0.3024, 0.4443, 0.1541], ["C", "2i", 0.3333, 0.7054, 0.2571], ["C", "2i", 0.3399, 0.5572, 0.2656], ["C", "2i", 0.3589, 0.7461, 0.6384], ["C", "2i", 0.3596, 0.915, 0.6623], ["H", "2i", 0.0124, 0.6988, 0.7458], ["H", "2i", 0.0422, 0.0675, 0.419], ["H", "2i", 0.1212, 0.0579, 0.2624], ["H", "2i", 0.1478, 0.3173, 0.3988], ["H", "2i", 0.1319, 0.7008, 0.4746], ["H", "2i", 0.162, 0.5534, 0.5551], ["H", "2i", 0.2194, 0.6593, 0.9301], ["H", "2i", 0.2847, 0.8559, 0.1265], ["H", "2i", 0.3076, 0.3288, 0.1605], ["H", "2i", 0.3419, 0.9503, 0.5688], ["H", "2i", 0.3637, 0.793, 0.3448], ["H", "2i", 0.375, 0.5292, 0.36], ["H", "2i", 0.392, 0.7142, 0.7324], ["H", "2i", 0.4779, 0.7073, 0.5796], ["H", "2i", 0.4981, 0.9661, 0.7169], ["O", "2i", 0.2269, 0.9561, 0.8723], ["O", "2i", 0.2866, 0.0896, 0.0784], ["N", "2i", 0.1584, 0.2273, 0.6748], ["S", "2i", 0.1739, 0.4003, 0.7613]], "relaxed_in": "r²SCAN+rVV10", "starting_structure": "a measured one from the Crystallography Open Database"}, "values": {"filled_shells": {"C 2p": {"electrons_per_atom": 2.8, "centre_eV": -4.56, "lower_mark_eV": -9.3, "upper_mark_eV": -1.2}, "H 1s": {"electrons_per_atom": 0.7, "centre_eV": -4.86, "lower_mark_eV": -9.5, "upper_mark_eV": -2.0}, "O 2p": {"electrons_per_atom": 4.5, "centre_eV": -3.65, "lower_mark_eV": -8.1, "upper_mark_eV": -0.9}, "N 2p": {"electrons_per_atom": 3.6, "centre_eV": -3.44, "lower_mark_eV": -8.4, "upper_mark_eV": -0.8}, "S 3p": {"electrons_per_atom": 3.5, "centre_eV": -3.35, "lower_mark_eV": -7.5, "upper_mark_eV": -0.5}}, "shares_within_0.3_eV_of_the_valence_band_top_percent": {"C 2p": 70, "S 3p": 14, "N 2p": 13, "O 2p": 1, "the rest": 1}, "shares_within_0.3_eV_of_the_conduction_band_bottom_percent": {"C 2p": 65, "S 3p": 15, "N 2p": 8, "O 2p": 7, "the rest": 4}, "shares_of_the_highest_filled_state_percent": {"C 2p": 80, "S 3p": 16, "N 2p": 3, "the rest": 1}, "shares_of_the_lowest_empty_state_percent": {"C 2p": 67, "S 3p": 14, "N 2p": 8, "O 2p": 7, "the rest": 4}}, "ground_state": {"method": "r²SCAN+rVV10", "program": "our DFT code", "energy_above_hull_meV_per_atom": 177, "magnetic_order": "none"}, "notes_on_the_results": {"notes": ["The remaining notes are on the crystal's structure and ground state.", "Its volume ends 7% smaller than in the measured structure from which it began. The calculation leaves out thermal and zero-point expansion."]}, "run_times": {"this_property": ["Our DFT code, r²SCAN+rVV10 single point with density of states (70 atoms, 36 k-points, 336-point k-mesh for the density of states): 5.6 min on 16 vCPUs (Intel Xeon)."]}}